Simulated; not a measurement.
{"material": "amorphous C₄₈N₂₂Si₁₆H₁₄ at 2.307 g/cm³", "family": "covalent amorphous films", "design": {"base": "C", "second": "N", "second_percent": 22, "third": "H", "third_percent": 14, "fourth": "Si", "fourth_percent": 16, "packing": 76}, "nominal_atomic_percent": {"C": 48.0, "H": 14.0, "N": 22.0, "Si": 16.0}, "method": "One cell of this glass, which learned potentials quenched from the melt and DFT then relaxed. One cell's values scatter about the glass's. Springs hindered gas molecules from forming while it was hot, and where there is Si they also hinder any O from bonding to C or H. The density is an input. So fast a quench leaves far more dangling bonds than a real film has, and the composition may really crystallise or unmix. VASP then calculated the cells in r²SCAN+rVV10 at one k-point, without spin. A cell counts as relaxed if no force is over 0.15 eV/Å. A learned potential proposes how the ions follow a strain or a field, and directions in which it slides are pinned. That can leave one cell's modulus a fifth too high. The moduli are Voigt's averages, an upper bound. Neighbours are counted within 0.4 Å of the sum of their covalent radii but not across four-membered rings, and their means are over the atoms other than hydrogen. The mean bond length averages each kind of bond's median, and leaves out bonds to hydrogen. The formation energy is from the elements' crystals and molecules, whose runs had their own cutoff and k-meshes, with no correction. The electrons' responses are plain r²SCAN's. The spectrum is of independent electrons on a finer mesh, with the empty bands raised by HSE06's shift. The index is at 633 nm, from ε∞ in a finite field, with that spectrum's dispersion. A defect's absorption can pull a cell's index below √ε∞.", "check_against_measurements": {"summary": "Against measurements on deposited films, at their measured densities, this method's mean error, and its root-mean-square error in a change, were: Young's modulus 15% high and 31% (9 cases, and 4 with no value); index 31% high and 76% (10 cases, and 7 with no value); dielectric constant κ 4% low and 23% (13 cases, and 1 with no value). Over amorphous materials of all sorts, they were 1% high and 2% for 50 bond lengths, and 1% high and 13% for 53 coordination numbers. The index did no better than predicting no change. No formation energy or thermal conductivity was compared.", "properties": {"Young's modulus": {"bar": "missed, with an error in a change of 31%, against a bar of 22% and 143% for predicting no change", "least_change_taken_as_resolved": "37%"}, "dielectric constant κ": {"bar": "missed, with an error in a change of 23%, against a bar of 15% and 40% for predicting no change", "least_change_taken_as_resolved": "27%"}, "mean bond length": {"bar": "missed, with an error in a change of 2.7% among films, against a bar of 2% and 22% for predicting no change", "least_change_taken_as_resolved": "4%"}, "mean coordination number": {"bar": "missed, with an error in a change of 13% (15% among films), against a bar of 10% and 69% for predicting no change", "least_change_taken_as_resolved": "17%"}}, "failed": {"refractive index": "an error in a change of 76%, against a bar of 3.5% and 18% for predicting no change"}}, "atoms_in_the_cell": {"C": 54, "H": 15, "N": 25, "Si": 18}, "density_g_per_cm3": 2.307, "youngs_modulus_gpa": 144.736, "mean_coordination": 3.082, "mean_bond_length_angstrom": 1.572, "formation_energy_ev_per_atom": -0.127, "pressure_gpa": 3.292, "bulk_modulus_gpa": 97.521, "shear_modulus_gpa": 57.772, "hse06_gap_between_levels_at_gamma_ev": 0.239, "failures": ["It gave no response to a field. Its Born charges missed their sum rule by over 0.1 e an atom, as a stalled run's can, and it is left out."], "structure_from_the_learned_potential": {"cubic_cell_side_angstrom": 10.303, "positions_angstrom": {"C": [[7.958, 6.97, 6.881], [8.998, 7.959, 3.666], [6.93, 6.422, 9.077], [1.039, 5.713, 3.163], [2.912, 1.967, 0.577], [9.752, 1.198, 3.804], [5.513, 8.38, 9.548], [4.403, 8.946, 10.167], [7.864, 7.327, 8.275], [8.238, 4.246, 8.687], [9.771, 2.697, 5.74], [1.156, 4.325, 2.889], [8.802, 9.304, 4.049], [0.095, 5.071, 5.331], [0.958, 1.65, 1.984], [6.345, 4.278, 10.196], [0.45, 3.382, 3.641], [9.668, 8.619, 1.45], [9.454, 10.256, 3.236], [8.307, 9.665, 5.31], [10.043, 9.87, 1.999], [0.045, 3.716, 4.956], [2.345, 8.704, 1.194], [1.926, 2.486, 1.439], [1.988, 3.816, 1.871], [10.05, 5.87, 6.512], [4.343, 0.045, 0.131], [0.256, 2.1, 3.114], [8.627, 0.56, 5.852], [7.151, 5.026, 9.275], [3.069, 0.555, 0.437], [3.756, 6.798, 0.758], [2.863, 6.008, 1.527], [9.141, 6.892, 6.048], [3.455, 8.137, 0.556], [8.295, 3.548, 7.501], [2.964, 4.634, 1.336], [4.894, 6.235, 0.146], [9.442, 7.017, 4.622], [5.092, 8.863, 3.027], [3.944, 2.775, 0.162], [9.389, 1.485, 5.125], [1.868, 6.559, 2.365], [9.527, 2.886, 7.122], [5.795, 7.017, 9.694], [2.004, 10.035, 0.924], [9.141, 7.684, 2.288], [4.013, 4.074, 0.593], [1.867, 8.69, 3.535], [1.896, 8.003, 2.4], [5.125, 4.868, 0.234], [0.846, 0.321, 1.536], [2.309, 9.391, 4.554], [0.126, 6.021, 4.269]], "H": [[0.147, 5.514, 1.086], [3.313, 1.403, 2.414], [8.972, 6.68, 1.947], [8.292, 0.806, 6.844], [0.558, 9.475, 5.487], [4.923, 5.29, 2.953], [4.729, 2.373, 9.837], [7.673, 8.985, 5.85], [9.314, 6.119, 0.047], [9.93, 8.404, 0.419], [7.831, 5.762, 4.549], [7.942, 4.989, 2.18], [8.841, 7.518, 8.726], [5.208, 7.823, 3.365], [7.687, 2.997, 5.716]], "N": [[6.431, 0.238, 7.668], [9.806, 0.779, 9.055], [6.205, 1.807, 2.036], [2.583, 5.884, 8.825], [1.847, 1.379, 7.666], [3.794, 1.25, 3.273], [6.819, 5.805, 4.608], [9.608, 5.307, 0.572], [4.611, 2.232, 6.878], [5.58, 3.308, 4.482], [1.509, 9.804, 5.607], [7.297, 3.449, 6.533], [5.545, 7.913, 5.965], [5.396, 0.528, 4.902], [0.406, 5.921, 7.681], [1.416, 8.782, 8.239], [2.526, 4.051, 7.179], [8.614, 2.585, 0.588], [7.299, 0.084, 10.277], [5.118, 5.151, 6.734], [7.336, 4.236, 2.493], [2.941, 7.007, 6.667], [0.697, 3.429, 9.318], [5.893, 9.27, 2.135], [3.773, 9.815, 6.944]], "Si": [[1.72, 7.203, 7.968], [5.361, 1.813, 3.675], [8.645, 1.071, 10.117], [0.321, 2.007, 8.314], [3.024, 2.483, 7.25], [5.948, 0.352, 1.078], [6.29, 6.445, 6.082], [5.614, 3.552, 6.227], [4.098, 8.213, 6.547], [7.081, 3.112, 1.245], [6.799, 9.43, 8.79], [2.058, 9.962, 7.266], [3.538, 5.504, 7.325], [6.105, 4.695, 3.579], [4.037, 10.069, 4.059], [5.211, 0.538, 6.625], [1.412, 4.681, 8.398], [9.457, 3.875, 9.984]]}}, "structure_relaxed_by_dft": {"cubic_cell_side_angstrom": 10.303, "positions_angstrom": {"C": [[7.95, 6.886, 6.848], [9.009, 7.949, 3.615], [6.964, 6.321, 9.057], [1.077, 5.687, 3.135], [2.956, 1.934, 0.526], [9.783, 1.171, 3.779], [5.596, 8.383, 9.565], [4.46, 8.9, 10.196], [7.99, 6.975, 8.198], [8.255, 4.19, 8.724], [9.783, 2.685, 5.701], [1.201, 4.287, 2.861], [8.797, 9.291, 4.005], [0.125, 5.052, 5.26], [0.997, 1.62, 1.953], [6.364, 4.214, 10.242], [0.494, 3.345, 3.61], [9.675, 8.62, 1.379], [9.45, 10.247, 3.183], [8.31, 9.65, 5.282], [10.039, 9.88, 1.923], [0.068, 3.69, 4.92], [2.402, 8.698, 1.208], [1.974, 2.448, 1.403], [2.017, 3.784, 1.828], [10.058, 5.851, 6.434], [4.43, 0.022, 0.083], [0.288, 2.069, 3.085], [8.632, 0.55, 5.828], [7.157, 4.947, 9.319], [3.119, 0.533, 0.384], [3.816, 6.775, 0.758], [2.902, 5.978, 1.504], [9.16, 6.875, 5.984], [3.509, 8.117, 0.578], [8.314, 3.574, 7.493], [2.977, 4.609, 1.278], [4.955, 6.23, 0.128], [9.453, 7.019, 4.582], [5.105, 8.764, 3.107], [3.971, 2.759, 0.082], [9.428, 1.461, 5.11], [1.922, 6.528, 2.354], [9.515, 2.878, 7.096], [5.888, 7.009, 9.676], [2.055, 10.016, 0.891], [9.171, 7.683, 2.23], [4.026, 4.057, 0.531], [1.987, 8.63, 3.568], [1.948, 7.982, 2.416], [5.149, 4.844, 0.216], [0.886, 0.302, 1.501], [2.35, 9.318, 4.63], [0.142, 5.99, 4.205]], "H": [[0.173, 5.557, 1.101], [3.177, 1.402, 2.544], [8.985, 6.679, 1.889], [8.243, 0.809, 6.803], [0.545, 9.541, 5.471], [4.847, 5.244, 2.893], [4.75, 2.378, 9.732], [7.653, 8.984, 5.822], [9.365, 6.134, 10.301], [9.923, 8.41, 0.339], [7.734, 5.856, 4.489], [7.963, 5.008, 2.293], [8.878, 7.377, 8.694], [5.19, 7.701, 3.368], [7.674, 3.079, 5.693]], "N": [[6.426, 0.428, 7.679], [9.759, 0.786, 9.111], [6.172, 1.864, 2.165], [2.52, 5.911, 8.803], [1.805, 1.389, 7.657], [3.775, 1.182, 3.314], [6.723, 5.88, 4.569], [9.667, 5.334, 0.541], [4.567, 2.289, 6.896], [5.519, 3.355, 4.527], [1.514, 9.819, 5.609], [7.295, 3.522, 6.528], [5.503, 7.959, 5.968], [5.378, 0.544, 4.947], [0.361, 5.895, 7.637], [1.368, 8.793, 8.246], [2.482, 4.082, 7.148], [8.677, 2.618, 0.72], [7.227, 0.285, 0.142], [5.087, 5.198, 6.765], [7.341, 4.252, 2.57], [2.891, 7.031, 6.64], [0.679, 3.406, 9.288], [5.91, 9.237, 2.239], [3.757, 9.847, 7.016]], "Si": [[1.666, 7.219, 7.932], [5.297, 1.846, 3.755], [8.702, 1.079, 10.281], [0.278, 1.974, 8.32], [2.962, 2.511, 7.21], [5.924, 0.375, 1.305], [6.254, 6.49, 6.079], [5.586, 3.606, 6.26], [4.027, 8.26, 6.476], [7.11, 3.111, 1.332], [6.306, 10.003, 9.096], [2.03, 9.979, 7.286], [3.488, 5.54, 7.314], [6.04, 4.72, 3.577], [4.067, 9.994, 4.1], [5.157, 0.604, 6.648], [1.378, 4.683, 8.383], [9.481, 3.857, 10.037]]}}, "run_times": ["melt and quenches on learned NEPs in LAMMPS, and an anneal on PET-MAD-S 1.6, 6 runs (110 to 112 atoms): 4,002 to 4,963 s each on 4 vCPUs (AMD EPYC).", "r²SCAN+rVV10 relaxation in VASP, 5 runs (110 to 112 atoms): 333 to 860 s each on 16 vCPUs (AMD EPYC, Intel Xeon).", "r²SCAN response to a field in VASP, 2 runs (111 to 112 atoms): 1,338 to 2,068 s each on 16 vCPUs (AMD EPYC).", "r²SCAN response to a field in VASP (again, by damped steps, as the Born charges had missed their sum rule) (111 atoms): 7,340 s on 16 vCPUs (AMD EPYC).", "r²SCAN+rVV10 force constants in VASP (111 atoms): 674 s on 16 vCPUs (AMD EPYC).", "r²SCAN+rVV10 elastic constants in VASP, 5 runs (110 to 112 atoms): 489 to 1,295 s each on 16 vCPUs (AMD EPYC, Intel Xeon).", "HSE06 levels in VASP, 4 runs (110 to 112 atoms): 98 to 548 s each on 16 vCPUs (AMD EPYC).", "r²SCAN optical spectrum in VASP, 4 runs (110 to 112 atoms): 243 to 468 s each on 16 vCPUs (AMD EPYC, Intel Xeon).", "r²SCAN response to a field in VASP (again, by damped steps, as the Born charges had missed their sum rule), with no result: 8,709 s on 16 vCPUs (Intel Xeon).", "r²SCAN response to a field in VASP, with no result, 2 runs: 37 to 4,672 s each on 16 vCPUs (AMD EPYC, Intel Xeon)."]}